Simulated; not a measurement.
{"formula": "HfFeIr", "space_group": "Imma", "property": "electric field gradients and quadrupole couplings", "method": {"name": "r²SCAN", "program": "dft", "known_error": "These runs use the DFT code's usual PAW data, as the ground state did."}, "notes": ["The gradients are for atoms at rest. Vzz is the tensor's principal value of largest size. A coupling is the size of eQVzz/h, for the isotope's tabulated quadrupole moment Q (Stone, IAEA, INDC(NDS)-0833, 2021).", "Spin–orbit coupling is left out, which can move the gradients at and beside Hf and Ir. In our tests it moved some heavy elements' by next to nothing, and Bi's in Bi₂Se₃ by over half.", "The gradients are those of the magnetic state, whose order, uneven filling of the orbitals or slight distortion can give a site a gradient or an asymmetry that the structure's symmetry forbids. Where it makes a site's atoms differ, the largest is given. An NQR line leaves out the hyperfine field of that order, which would split it.", "The remaining notes are on the crystal's structure and ground state.", "r²SCAN puts the magnetic metals Cr, Fe and Co too low in energy beside many of their compounds, so one that has been made can seem unstable, most of all where that element is among its competing phases.", "r²SCAN can give a metal moments that are too large, or that the real one lacks, and can choose the wrong order."], "caution": "Some of these results are doubtful; see the notes after them.", "structure": {"cell": {"a": 4.881, "b": 5.397, "c": 7.119}, "sites": [["Hf", "4e", 0, 0.25, 0.6199], ["Fe", "4c", 0.25, 0.25, 0.25], ["Ir", "4a", 0, 0, 0]], "relaxed_in": "r²SCAN", "starting_structure": "a calculated one from the Alexandria database"}, "values": {"sites": {"Hf": {"Vzz_1e21_V_per_m2": -1.35, "asymmetry": 0.01, "isotope": "177Hf", "quadrupole_coupling_size_MHz": 110, "highest_NQR_line_MHz": 23.6}, "Fe": {"Vzz_1e21_V_per_m2": -4.95, "asymmetry": 0.13}, "Ir": {"Vzz_1e21_V_per_m2": -20.6, "asymmetry": 0.03, "Vzz_axis": "at 45° to its shortest bond (to Fe)", "isotope": "191Ir", "quadrupole_coupling_size_MHz": 406, "highest_NQR_line_MHz": 203}}}, "ground_state": {"method": "r²SCAN", "program": "dft", "energy_above_hull_meV_per_atom": 51, "magnetic_order": "ferromagnetic"}, "notes_on_the_results": {"notes": ["Among the atoms of Ir, Vzz lies along 2 different directions.", "By Löwdin's projections in the DFT code, Ir's d orbitals hold 7.97 electrons, and dxy + dx²−y² − (dxz + dyz)/2 − dz² is +0.05, with z along the axis of Vzz. These counts move charge from anions to cations, so they compare only between sites with like neighbours, and to about 0.03 electron. A positive imbalance makes Vzz more positive, but uneven p orbitals, which aren't counted, often outweigh it.", "The gradient at Ir is less sure than the known error says.", "At Hf and Fe, a coarser mesh of k-points may change the gradient by up to a quarter, or by 0.04 × 10²¹ V/m² where it is small."]}, "run_times": {"this_property": ["r²SCAN single point with electric field gradients (6 atoms, 4,320 k-points, spin-polarised): 3.5 min on 16 vCPUs (Intel Xeon).", "r²SCAN single point with electric field gradients on a coarser k-mesh as a check (6 atoms, 2,025 k-points, spin-polarised): 97 s on 16 vCPUs (Intel Xeon).", "r²SCAN single point (6 atoms, 1,024 k-points, spin-polarised): 29 s on 16 vCPUs (AMD EPYC).", "Together these used 90 vCPU-minutes."]}}